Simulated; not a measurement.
{"formula": "Tl2US4", "space_group": "Pbam", "property": "spin–orbit splittings at the band edges", "method": {"name": "r²SCAN with spin–orbit coupling", "program": "dft", "known_error": "In our tests on 11 semiconductors with no atom heavier than tellurium, r²SCAN's split-off energies were typically 5% under the measured ones (in Carrier and Wei, arXiv:cond-mat/0403409), while its gaps are usually too narrow, and its spin splittings have had only one test against measurement (Sakano et al., arXiv:1205.3005)."}, "notes": ["The bands, and so the gap, were made self-consistent with spin–orbit coupling, with no atom moved.", "The crystal has an inversion, which with time reversal keeps every level twofold, so no band's spins are split.", "Coordinates of k are in the reciprocal axes of the conventional cell.", "The remaining notes are on the crystal's structure and ground state.", "The ground state's two gaps alone don't show whether spin–orbit coupling has inverted the bands.", "Without spin–orbit coupling, a narrow gap in r²SCAN+rVV10 of a compound of Sb, Te, Hg or Tl can be too wide as well as too narrow.", "With spin–orbit coupling a gap in r²SCAN+rVV10 is usually too narrow, unless the bands are inverted, so it needn't be nearer the real one than the gap without."], "caution": "Some of these results are doubtful; see the notes after them.", "structure": {"cell": {"a": 8.135, "b": 11.665, "c": 4.04}, "sites": [["Tl", "4g", 0.0795, 0.3287, 0], ["U", "2b", 0, 0, 0.5], ["S", "4g", 0.1839, 0.0626, 0], ["S", "4h", 0.1339, 0.8114, 0.5]], "relaxed_in": "r²SCAN+rVV10", "starting_structure": "a calculated one from the Open Quantum Materials Database"}, "values": {"r²SCAN_gap_without_the_coupling_eV": 0.7, "r²SCAN_gap_with_the_coupling_eV": 0.41, "valence_top_at": "zone-boundary point k = (0, 0, 0.5)", "conduction_bottom_at": "near k = (0.33, 0, 0.5)", "valence_spin_splitting_meV": 0, "valence_spin_splitting_coefficient_α_eV_Å": 0, "conduction_spin_splitting_meV": 0, "conduction_spin_splitting_coefficient_α_eV_Å": 0}, "ground_state": {"method": "r²SCAN+rVV10", "program": "dft", "energy_above_hull_meV_per_atom": 41, "magnetic_order": "none"}, "notes_on_the_results": {"notes": ["In so narrow a gap the coupling may have inverted the bands, which this calculation doesn't check.", "Without the coupling, neither edge is a threefold level that lies clear of the other bands, so no split-off energy is given."]}, "run_times": {"this_property": ["r²SCAN single point, 2 runs (14 atoms): 19 s (24 k-points) and 40 s (120 k-points) on 4 vCPUs (Intel Xeon).", "r²SCAN single point with band energies (14 atoms, 60 k-points, bands at 97 k-points): 8 s on 16 vCPUs (AMD EPYC).", "r²SCAN single point with band energies (14 atoms, 60 k-points, bands at 18 k-points): 14 s on 4 vCPUs (Intel Xeon).", "r²SCAN+SOC single point with band energies (14 atoms, 48 k-points, with a search for the band edges over many further k-points): 19 s on 16 vCPUs (AMD EPYC).", "Together these used 12 vCPU-minutes."]}}